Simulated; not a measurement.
{"formula": "K2Sn(NH2)6", "space_group": "R-3", "property": "point defect", "of": {"defect": "K on Sn's site"}, "method": {"name": "r²SCAN supercell at one k-point, searched from several starting structures in PBEsol, corrected for its size, and set against HSE06's band edges", "program": "VASP 6.6.1, with our DFT code for the band edges and the permittivity, and pydefect 0.10.1 for the correction"}, "notes": ["Charges from +3 to −3 were calculated, in a supercell of 84 atoms whose images lie 9.9 Å apart. There, at one mean-value k-point, away from Γ, VASP relaxed 27 defect structures with PBEsol, and then, with r²SCAN, the best at each charge that the defect held. A relaxation stops, often at its first step in the second functional, once it is predicted to gain under 4 meV more in the first or 8 meV in the second, and that gain is counted. One that runs out of steps may have up to 50 meV left. The size correction (after Kumagai and Oba) uses a static permittivity of 4.7 to 5.3 by axis.", "This K has no valence electron left to give once the defect's charge is −3, so at −1 the further holes are on the host's atoms. Only the nearest neighbours are listed, so longer bonds may be left out.", "The remaining notes are on the crystal's structure and ground state.", "The gap in r²SCAN is typically 20 to 30% too narrow, by our tests."], "caution": "Some of these results are doubtful; see the notes after them.", "values": {"stable_charges": null, "transition_levels": null, "formation_energy_with_fermi_level_at_valence_band_top_eV": null, "formation_energy_with_fermi_level_in_mid_gap_eV": null}, "structure": {"cell": {"a": 6.317, "c": 20.026}, "sites": [["K", "6c", 0, 0, 0.178], ["Sn", "3a", 0, 0, 0], ["N", "18f", 0.003, 0.2795, 0.0657], ["H", "18f", 0.0421, 0.7636, 0.2957], ["H", "18f", 0.0692, 0.5534, 0.2584]], "relaxed_in": "r²SCAN", "starting_structure": "a calculated one from the Materials Project"}, "ground_state": {"method": "r²SCAN", "program": "our DFT code", "energy_above_hull_meV_per_atom": 0, "magnetic_order": "none"}, "notes_on_the_results": {"notes": ["The band edges are HSE06's, by our DFT code, 3.8 eV apart. Aligned by the mean electrostatic potential, HSE06's valence-band top lies 0.60 eV below r²SCAN's, and its conduction-band bottom 0.27 eV above r²SCAN's, whose gap is 2.96 eV with the supercell's settings. These values leave out spin–orbit coupling, which hardly changes the ground state's gap. Unless it is said below, a deep level stays put while those edges move, so its depth changes by that edge's shift.", "The defect's levels aren't settled, since at a charge of +2, +1 and −1 a run didn't finish or didn't settle.", "The study goes on without counting those runs of the defect, so none of the numbers below is settled. That leaves no calculated state at a charge of +2 and +1, though one there may be stable. It may lie far lower, so any formation energy below may be far too high, and any charge beyond those that were calculated is a guess. The perfect crystal itself may gain by the distortion that one of the defect's states sets off. As the Fermi level rises through the gap, the defect's charge goes from 0 to −1, then −2. (0/−1) lies 1.65 eV above the valence-band top and 2.18 eV below the conduction-band bottom. (−1/−2) isn't settled: it comes out 3.74 eV above the valence-band top and 0.10 eV below the conduction-band bottom, but would move towards the trapped hole's level by as much as that one is too deep. The crossing (−1/−3) doesn't depend on that, and lies 3.89 eV above the valence-band top.", "At a charge of −3, it has 12 H at 2.80 to 3.15 Å, 6 N at 2.94 to 2.99 Å and 2 K at 3.42 Å, where Sn had 6 N at 2.19 Å, 12 H at 2.67 Å and 2 K at 3.57 Å, and 6 N atoms have moved 0.8 to 0.9 Å away from the defect's site. At a charge of −1, it has 4 N at 2.68 to 2.97 Å and 9 H at 2.72 to 3.16 Å, where Sn had 6 N at 2.19 Å and 12 H at 2.67 Å (of which 2 N are now 3.34 to 4.28 Å away and 5 H are now 3.34 to 4.96 Å away), and lies 1.1 Å off the site, and 2 H atoms have moved 2.4 to 2.9 Å off their sites, and two N have formed a bond of 1.45 Å. At a charge of 0, with one unpaired electron and 84% of the atoms' spin on three N, it has 5 N at 2.71 to 3.28 Å and 10 H at 2.76 to 3.28 Å, where Sn had 6 N at 2.19 Å and 12 H at 2.67 Å (of which 1 N is now 4.22 Å away and 4 H are now 3.73 to 4.97 Å away), and lies 1.2 Å off the site, and 2 H atoms have moved 2.5 to 2.8 Å off their sites, and two N have formed a bond of 1.44 Å. At a charge of −2 the defect has the trapped hole. It is shared by two N, which close from 3.98 to 3.09 Å and hold 53% and 35% of its orbital.", "Formation energy, not settled: 4.65 eV with the Fermi level in mid-gap (4.91 eV at the valence-band top and 2.63 eV at the conduction-band bottom), with chemical potentials, counted from the elements at 0 K, of −0.71 eV for K and −0.04 eV for Sn, in equilibrium with solid K₆Sn₂₅ from the Materials Project, solid K(NH₃)₂NH₂ from the Materials Project and solid KSn from the Materials Project. By these energies the crystal can't form from H₂ and N₂ at 1000 K and 1 bar (−0.71 eV for H and −1.03 eV for N), so the growth that needs the least of those gases is taken, whether or not it is the best.", "At a charge of 0 the defect can capture an electron from the conduction-band bottom, which frees 2.18 eV. Its luminescence isn't settled, since its levels aren't, so these numbers are only for information. The atoms then move, by 2.1 amu^½ Å in mass-weighted distance, and give 0.45 eV to phonons, so the emission peaks at 1.73 eV. Of that relaxation, 0.32 eV is the correction for the cell's size, mostly for the ions' polarisation beyond it. The motion and its forces are only those within the cell. By the forces that set off that motion, the phonons' mean energy is 73 meV, and so the Huang–Rhys factor is 6.1. That makes the band 0.43 eV wide at half its height in the cold, and 0.45 eV at 300 K. The two states' parabolas cross 1.7 eV up, which is the classical barrier to capture without light. Any error in HSE06's gap passes into these energies.", "At a charge of +3, +2, +1 and −1 at least one starting structure didn't settle, or rearranged the whole cell, and is left out."], "on_the_method": {"known_error": "This sort of defect wasn't checked systematically, but donors' levels deeper than 0.1 eV were 0.4 eV from measured ones on average, and anion vacancies' 0.6 eV; formation energies were 0.5 eV off for Schottky and Frenkel pairs, nearly all in halides, and a like calculation of neutral oxygen vacancies was 0.8 eV off."}}, "run_times": {"this_property": ["Our DFT code, r²SCAN single point (21 atoms, 50 k-points): 6 s on 4 vCPUs (AMD EPYC).", "Our DFT code, HSE06 single point (21 atoms, 50 k-points): 31 s on 16 vCPUs (AMD EPYC).", "Our DFT code, r²SCAN single point with band energies (21 atoms, 98 k-points, bands at 4 k-points): 9 s on 4 vCPUs (AMD EPYC).", "Our DFT code, r²SCAN DFPT Γ-point phonons, permittivity and Born charges with their ground state (21 atoms, 81 k-points, further k-points of its own for the field's response): 32 s on 16 vCPUs (AMD EPYC).", "pydefect, finite-size charge corrections, 43 runs: 2 to 6 s each on 4 vCPUs, summing to 2.1 min.", "Its runs, timed or not, include those on the perfect crystal, and any on an element, but not those behind its hull of competing phases."]}}